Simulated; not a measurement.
{"formula": "Ba2FeWO6", "space_group": "R-3m", "property": "electric field gradients and quadrupole couplings", "method": {"name": "r²SCAN+U (U = 2.5 eV on Fe and 3 eV on W)", "program": "dft", "known_error": "In our tests on 74 crystals, none a known magnet or with a U, 83 quadrupole couplings lay typically 10% from the measured ones, but small ones can be far off, and in four salts with nearly degenerate d orbitals Fe's Mössbauer splittings were mostly 1.6 to 3 times too large."}, "notes": ["The gradients are for atoms at rest. Vzz is the tensor's principal value of largest size. A coupling is the size of eQVzz/h, for the isotope's tabulated quadrupole moment Q (Stone, IAEA, INDC(NDS)-0833, 2021). A site's number counts its element's sites in the structure's order.", "Spin–orbit coupling is left out, which can move the gradients at and beside W. In our tests it moved some heavy elements' by next to nothing, and Bi's in Bi₂Se₃ by over half.", "We haven't compared a gradient at W1 and W2 with measurement, so the known error doesn't cover it.", "The gradients are those of the magnetic state, whose order, uneven filling of the orbitals or slight distortion can give a site a gradient or an asymmetry that the structure's symmetry forbids. Where it makes a site's atoms differ, the largest is given. An NQR line leaves out the hyperfine field of that order, which would split it.", "The remaining notes are on the crystal's structure and ground state.", "In our tests on oxides, the gap in r²SCAN with a U missed measured ones by 0.5 eV on average, and was about as often too wide as too narrow.", "r²SCAN+U can choose the wrong magnetic order, or give one to a crystal that really has none."], "caution": "The crystal's structure or ground state is in some doubt; see the notes after the results.", "values": {"sites": {"Ba1": {"Vzz_1e21_V_per_m2": -0.9, "asymmetry": 0.0, "isotope": "137Ba", "quadrupole_coupling_size_MHz": 5.11, "highest_NQR_line_MHz": 2.55}, "Ba2": {"Vzz_1e21_V_per_m2": -0.25, "asymmetry": 0.0, "isotope": "137Ba", "quadrupole_coupling_size_MHz": 1.45, "highest_NQR_line_MHz": 0.723}, "Fe": {"Vzz_1e21_V_per_m2": -17.5, "asymmetry": 0.02}, "W1": {"Vzz_1e21_V_per_m2": 3.32, "asymmetry": 0.05}, "W2": {"Vzz_1e21_V_per_m2": -5.11, "asymmetry": 0.0}, "O1": {"Vzz_1e21_V_per_m2": 2.94, "asymmetry": 0.1, "Vzz_axis": "along its bonds to Fe and W", "isotope": "17O", "quadrupole_coupling_size_MHz": 1.82, "highest_NQR_line_MHz": 0.545}, "O2": {"Vzz_1e21_V_per_m2": 1.05, "asymmetry": 0.58, "Vzz_axis": "at 84° to its shortest bond (to W)", "isotope": "17O", "quadrupole_coupling_size_MHz": 0.648, "highest_NQR_line_MHz": 0.184}}}, "structure": {"cell": {"a": 5.86, "c": 28.261}, "sites": [["Ba", "6c", 0, 0, 0.1287], ["Ba", "6c", 0, 0, 0.283], ["Fe", "6c", 0, 0, 0.4063], ["W", "3a", 0, 0, 0], ["W", "3b", 0, 0, 0.5], ["O", "18h", 0.1555, 0.8445, 0.0389], ["O", "18h", 0.1554, 0.8446, 0.4602]], "relaxed_in": "r²SCAN+U (U = 2.5 eV on Fe and 3 eV on W)", "starting_structure": "a calculated one from the Alexandria database"}, "ground_state": {"method": "r²SCAN+U", "program": "dft", "energy_above_hull_meV_per_atom": 41, "magnetic_order": "antiferromagnetic"}, "notes_on_the_results": {"notes": ["By Löwdin's projections, O1's p orbital along the axis of Vzz holds 1.64 electrons, and the two across it 1.69 each on average; O2's p orbital along the axis of Vzz holds 1.66 electrons, and the two across it 1.66 each on average. These counts move charge from anions to cations, so they compare only between sites with like neighbours, and to about 0.03 electron. In our tests an imbalance of under 0.2 electron followed the gradient poorly.", "The remaining notes are on the crystal's structure and ground state.", "The crystal lies 41 meV per atom above another structure of this formula, one from the Materials Project in space group C2/c.", "The electrons with a U may settle in several states, and this is the lowest that a search found in this cell."]}, "run_times": {"this_property": ["r²SCAN+U single point with electric field gradients (40 atoms, 100 k-points, spin-polarised): 1.9 min on 16 vCPUs (AMD EPYC).", "r²SCAN+U single point (40 atoms, 100 k-points, spin-polarised): 2.1 min on 16 vCPUs (AMD EPYC).", "Together these used 65 vCPU-minutes."]}}